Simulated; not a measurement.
{"formula": "Mo2N", "space_group": "I4_1/amd", "property": "dilute substitutional solute", "of": {"solute": "V", "on_the_site_of": "Mo"}, "method": {"name": "r²SCAN supercell, relaxed in a fixed cell and corrected for its strain", "program": "dft", "known_error": "In pure non-magnetic metals, plain r²SCAN missed 22 measured heats of solution by 0.13 eV on average and up to 0.5, 32 changes of volume by 0.6 Å³ and up to 3.8, with transition metals' the worst, and 18 bindings with a vacancy by 0.07 eV and up to 0.2, and all three heats at saturation were 0.3 to 0.7 eV too high; no compound was checked."}, "notes": ["One atom of V took the place of one of Mo in a supercell of 72 atoms that repeats every 9.9 Å, and the atoms were relaxed in the fixed cell.", "No site between the atoms was calculated. Each relaxation kept its starting symmetry, so a lower form with less would have been missed. Zero-point motion and the entropy of vibrations are left out.", "The remaining notes are on the crystal's structure and ground state.", "A real form can lie above another if it is made at high pressure or temperature. DFT can also misrank two forms, as r²SCAN puts rutile above anatase, and hcp Co above bcc."], "caution": "The crystal's structure or ground state is in some doubt; see the notes after the results.", "structure": {"origin_choice": 2, "cell": {"a": 4.256, "c": 7.922}, "sites": [["Mo", "8e", 0, 0.25, 0.1386], ["N", "4a", 0, 0.75, 0.125]], "relaxed_in": "r²SCAN", "starting_structure": "a measured one from the Crystallography Open Database"}, "values": {"replaces": "Mo", "heat_of_solution_from_its_element_eV": -1.12, "chemical_potential_of_the_replaced_atom_for_that_heat_from_its_element_eV": 0.0, "heat_of_solution_at_saturation_eV": 0.5, "change_of_volume_Å3_per_solute_atom": -2.6}, "ground_state": {"method": "r²SCAN", "program": "dft", "energy_above_hull_meV_per_atom": 44, "magnetic_order": "none"}, "notes_on_the_results": {"notes": ["Its heat of solution on Mo is −1.12 eV, counted from bcc V (space group Im-3m), so dissolving it gives off heat. That is for the growth of the host that favours the solute most, with a chemical potential, counted from the element at 0 K, of 0.00 eV for Mo, in equilibrium with solid Mo₅N₆ (structure by analogy). At saturation the heat on Mo is 0.50 eV, with chemical potentials, counted from the elements at 0 K, of −1.62 eV for V and 0.00 eV for Mo, in equilibrium with elemental Mo and solid VN from the Materials Project. The higher that is, the less dissolves there. The other elements' sites weren't calculated, and may be cheaper. The host lies 44 meV per atom above its competing phases, which set the chemical potentials. Its own atoms' are on average that much higher, and one element's may be several times that, which would shift the heats.", "Relaxing moves the nearest atoms: 3 N by 0.03 Å inwards on average. By the cell's stress and the host's bulk modulus, each atom of V would shrink the crystal by 2.6 Å³, or 22% of a mean atom's volume. The V has next to no moment.", "The remaining notes are on the crystal's structure and ground state.", "Another structure of this formula, one built by analogy with a form of Tc₂N, in space group P6_3/mmc, lies 25 meV per atom below the crystal."]}, "run_times": {"this_property": ["Choice of a supercell: 2 s on 16 vCPUs (Intel Xeon).", "r²SCAN single point, 6 runs: from 18 s (6 atoms, 2,160 k-points) to 6.1 min (72 atoms, 180 k-points) on 16 vCPUs (AMD EPYC), summing to 15 min.", "r²SCAN relaxation in a fixed cell, 2 runs (72 atoms, 3×3×3 k-mesh): 2.0 min (6 steps) and 3.5 min (11 steps) on 16 vCPUs (AMD EPYC).", "Together these used 5.3 vCPU-hours.", "Its runs, timed or not, include those on the perfect crystal, but not any shared ones behind its elements' energies and its competing phases."]}}